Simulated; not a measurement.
{"material": "TiAl(101) on MoB₂(10−14) (rhombohedral MoB₂ structure)", "family": "metal films on ceramics with which they would react", "design": {"metal": "TiAl(101)", "substrate": "MoB2(10-14)"}, "interface": "TiAl(101) on MoB₂(10−14) (rhombohedral MoB₂ structure)", "metal_structure": "L1₀", "model": "A clean film on a clean face, at 0 K. It is strained to a common cell with at least six of its atoms to a layer, and never to a smaller one or a multiple of that, even where the two lattices match, so it usually meets the face at many different sites. The work of adhesion is the work to part them, or twice the metal's surface energy if that is less. The contact angle follows from it by the Young–Dupré equation.", "method": "r²SCAN+rVV10 with PAW at 450 eV, in the DFT code. The learned potential PET-MAD searched for the face's reconstruction and the film's placing, and DFT relaxed the lowest that it found, with the ceramic's lower half held and the film's outer layers rigid. There is no dipole correction. Each material's crystal and surface energy, and an insulator's band edges, were calculated once beforehand, and aren't among this design's timed runs.", "check_against_measurements": {"summary": "This method failed its check. On 45 pairs that would react, changes in the work of adhesion were 1.3 J/m² from those of liquid drops, mostly read at second hand, where 0.45 was allowed and predicting none gives 0.94. Under half of the large changes had the right sign. The drops' works were divided by 0.78, for temperature. A real drop lies on the products of its reaction, while this film lies on the unreacted crystal. The angle was not scored, and the height and any barrier are unchecked.", "properties": {}}, "warnings": ["The film is perfectly ordered, and none of its elements is let gather at a face. Its contact angle is only formal."], "work_of_adhesion_J_per_m2": 3.77, "work_to_part_J_per_m2": 3.77, "work_to_part_before_sides_relax_J_per_m2": 4.55, "work_to_part_by_PET_MAD_J_per_m2": 3.29, "given_back_as_sides_relax_J_per_m2": {"film": 0.45, "ceramic": 0.32}, "contact_angle_degrees": 33, "metal_surface_energy_J_per_m2": 2.05, "ceramic_surface_energy_mean_of_both_faces_J_per_m2": 2.72, "first_layer_above_highest_ceramic_atom_angstrom": 1.83, "first_layer_to_nearest_ceramic_atom": {"Al–B": {"least_angstrom": 2.2, "mean_angstrom": 2.45, "film_atoms": 7, "film_atoms_near_the_least": 6, "near_means_within_angstrom": 0.35}, "Al–Mo": {"least_angstrom": 2.5, "mean_angstrom": 2.82, "film_atoms": 7, "film_atoms_near_the_least": 4, "near_means_within_angstrom": 0.35}, "Ti–B": {"least_angstrom": 2.24, "mean_angstrom": 2.35, "film_atoms": 7, "film_atoms_near_the_least": 7, "near_means_within_angstrom": 0.35}, "Ti–Mo": {"least_angstrom": 2.58, "mean_angstrom": 2.86, "film_atoms": 7, "film_atoms_near_the_least": 5, "near_means_within_angstrom": 0.35}}, "in_the_top_angstrom_of_a_cell_of_the_bare_face": "4 B and 2 Mo", "area_angstrom2": 93.5, "film_principal_strains": [0.0082, -0.0425], "angle_as_laid_between_film_shortest_in_plane_bond_and_face_shortest_repeat_degrees": 23.3, "k_mesh": [3, 3, 1], "crystals": ["MoB₂ is indexed in R-3m, with a = 3.010 Å, c = 20.848 Å, as DFT relaxed it. It started from the Materials Project's entry mp-2331, which PET-MAD relaxed first.", "TiAl is indexed in P4/mmm, with a = 2.806 Å, c = 4.057 Å, as DFT relaxed it. It started from the Materials Project's entry mp-1953, which PET-MAD relaxed first."], "structure_relaxed_by_PET_MAD": {"cell_angstrom": [[-9.419, 2.806, 0.0], [-5.071, -8.419, 0.0], [0.0, 0.0, 27.865]], "elements": ["B", "B", "B", "B", "Mo", "Mo", "Mo", "Mo", "B", "B", "B", "B", "B", "B", "B", "B", "Mo", "Mo", "Mo", "Mo", "B", "B", "B", "B", "B", "B", "B", "B", "Mo", "Mo", "Mo", "Mo", "B", "B", "B", "B", "B", "B", "B", "B", "Mo", "Mo", "Mo", "Mo", "B", "B", "B", "B", "B", "B", "B", "B", "Mo", "Mo", "Mo", "Mo", "B", "B", "B", "B", "B", "B", "B", "B", "Mo", "Mo", "Mo", "Mo", "B", "B", "B", "B", "B", "B", "B", "B", "Mo", "Mo", "Mo", "Mo", "B", "B", "B", "B", "B", "B", "B", "B", "Mo", "Mo", "Mo", "Mo", "B", "B", "B", "B", "Ti", "Ti", "Ti", "Ti", "Ti", "Ti", "Ti", "Al", "Al", "Al", "Al", "Al", "Al", "Al", "Ti", "Ti", "Ti", "Ti", "Ti", "Ti", "Ti", "Al", "Al", "Al", "Al", "Al", "Al", "Al", "Ti", "Ti", "Ti", "Ti", "Ti", "Ti", "Ti", "Al", "Al", "Al", "Al", "Al", "Al", "Al", "Ti", "Ti", "Ti", "Ti", "Ti", "Ti", "Ti", "Al", "Al", "Al", "Al", "Al", "Al", "Al"], "positions_angstrom": [[-7.903, -6.287, 5.642], [-1.745, -0.674, 5.642], [-8.99, -3.481, 5.642], [-10.077, -0.674, 5.642], [-6.874, -4.276, 5.605], [-5.787, -7.082, 5.605], [-7.961, -1.469, 5.605], [-9.048, 1.337, 5.605], [-6.899, 0.556, 5.5], [-5.812, -2.251, 5.5], [-13.057, -5.057, 5.5], [-4.725, -5.057, 5.5], [-12.026, -6.271, 6.03], [-5.867, -0.658, 6.03], [-13.113, -3.465, 6.03], [-4.78, -3.465, 6.03], [-4.857, 1.346, 6.47], [-3.77, -1.46, 6.47], [-11.016, -4.266, 6.47], [-2.683, -4.266, 6.47], [-8.827, -5.031, 6.341], [-2.668, 0.582, 6.341], [-9.914, -2.225, 6.341], [-1.581, -2.225, 6.341], [-7.509, -4.522, 7.714], [-6.422, -7.328, 7.714], [-8.596, -1.716, 7.714], [-9.683, 1.091, 7.714], [-7.469, 0.335, 7.805], [-6.382, -2.472, 7.805], [-13.627, -5.278, 7.805], [-5.295, -5.278, 7.805], [-11.429, -6.041, 7.842], [-5.271, -0.428, 7.842], [-12.516, -3.234, 7.842], [-4.184, -3.234, 7.842], [-5.455, 1.115, 8.647], [-4.368, -1.692, 8.647], [-11.613, -4.498, 8.647], [-3.281, -4.498, 8.647], [-9.373, -5.244, 8.709], [-3.214, 0.369, 8.709], [-10.46, -2.438, 8.709], [-2.128, -2.438, 8.709], [-7.143, -5.994, 8.776], [-0.985, -0.382, 8.776], [-8.23, -3.188, 8.776], [-9.317, -0.382, 8.776], [-8.046, 0.111, 10.047], [-6.966, -2.692, 10.043], [-14.208, -5.5, 10.058], [-5.879, -5.511, 10.039], [-11.966, -6.251, 10.135], [-5.821, -0.636, 10.145], [-13.066, -3.448, 10.134], [-4.735, -3.447, 10.118], [-9.736, -7.003, 10.204], [-3.589, -1.388, 10.202], [-10.825, -4.203, 10.205], [-11.907, -1.391, 10.182], [-9.953, -5.474, 11.026], [-3.785, 0.129, 11.016], [-11.028, -2.676, 11.003], [-2.716, -2.657, 10.989], [-7.724, -6.231, 11.063], [-1.564, -0.611, 11.075], [-8.815, -3.414, 11.066], [-9.898, -0.609, 11.06], [-8.757, 1.446, 11.088], [-7.677, -1.354, 11.097], [-5.516, -6.966, 11.112], [-6.602, -4.168, 11.056], [-7.491, 1.945, 12.397], [-6.429, -0.861, 12.433], [-4.254, -6.444, 12.413], [-5.337, -3.684, 12.362], [-5.262, 1.153, 12.438], [-4.23, -1.641, 12.469], [-11.448, -4.429, 12.495], [-3.121, -4.443, 12.368], [-9.27, -5.231, 12.68], [-3.078, 0.344, 12.662], [-10.335, -2.415, 12.63], [-2.026, -2.423, 12.61], [-8.324, -6.527, 13.362], [-2.182, -0.958, 13.497], [-9.409, -3.687, 13.543], [-10.596, -0.876, 13.367], [-7.237, -4.441, 13.184], [-6.127, -7.255, 13.314], [-8.355, -1.581, 13.293], [-9.378, 1.172, 13.222], [-7.18, 0.524, 13.47], [-6.176, -2.43, 13.327], [-13.404, -5.133, 13.256], [-5.058, -5.112, 13.359], [-13.068, -5.758, 15.375], [-17.822, -5.554, 15.128], [-12.968, -3.141, 14.832], [-17.645, -2.874, 15.463], [-13.196, -8.426, 15.561], [-12.528, -0.065, 14.832], [-8.04, -2.968, 15.49], [-15.516, -6.901, 15.574], [-20.123, -7.096, 15.307], [-15.336, -4.224, 15.818], [-10.759, -7.144, 15.252], [-10.371, -1.571, 15.429], [-15.138, -1.524, 15.4], [-10.598, -4.315, 15.346], [-16.148, -5.614, 17.842], [-11.433, -8.498, 17.682], [-16.031, -2.748, 17.839], [-11.355, -5.694, 17.669], [-16.2, -8.46, 17.685], [-15.888, -0.019, 17.764], [-11.263, -2.867, 17.642], [-13.808, -7.02, 17.8], [-18.508, -7.077, 17.583], [-13.656, -4.213, 17.744], [-18.452, -4.264, 17.703], [-8.838, -1.462, 17.778], [-13.529, -1.431, 17.564], [-8.96, -4.244, 17.767], [-14.52, -5.607, 20.057], [-19.281, -5.607, 20.057], [-14.416, -2.801, 20.057], [-9.758, -5.607, 20.057], [-14.623, -8.414, 20.057], [-14.313, 0.006, 20.057], [-9.655, -2.801, 20.057], [-12.191, -7.011, 20.057], [-16.952, -7.011, 20.057], [-12.088, -4.204, 20.057], [-16.849, -4.204, 20.057], [-7.223, -1.398, 20.057], [-11.984, -1.398, 20.057], [-16.746, -1.398, 20.057], [-12.979, -5.607, 22.365], [-17.74, -5.607, 22.365], [-12.876, -2.801, 22.365], [-17.637, -2.801, 22.365], [-13.082, -8.414, 22.365], [-12.772, 0.006, 22.365], [-8.114, -2.801, 22.365], [-15.411, -7.011, 22.365], [-20.173, -7.011, 22.365], [-15.308, -4.204, 22.365], [-10.65, -7.011, 22.365], [-10.443, -1.398, 22.365], [-15.205, -1.398, 22.365], [-10.547, -4.204, 22.365]]}, "structure_relaxed_by_DFT": {"cell_angstrom": [[-9.419, 2.806, 0.0], [-5.071, -8.419, 0.0], [0.0, 0.0, 27.865]], "elements": ["B", "B", "B", "B", "Mo", "Mo", "Mo", "Mo", "B", "B", "B", "B", "B", "B", "B", "B", "Mo", "Mo", "Mo", "Mo", "B", "B", "B", "B", "B", "B", "B", "B", "Mo", "Mo", "Mo", "Mo", "B", "B", "B", "B", "B", "B", "B", "B", "Mo", "Mo", "Mo", "Mo", "B", "B", "B", "B", "B", "B", "B", "B", "Mo", "Mo", "Mo", "Mo", "B", "B", "B", "B", "B", "B", "B", "B", "Mo", "Mo", "Mo", "Mo", "B", "B", "B", "B", "B", "B", "B", "B", "Mo", "Mo", "Mo", "Mo", "B", "B", "B", "B", "B", "B", "B", "B", "Mo", "Mo", "Mo", "Mo", "B", "B", "B", "B", "Ti", "Ti", "Ti", "Ti", "Ti", "Ti", "Ti", "Al", "Al", "Al", "Al", "Al", "Al", "Al", "Ti", "Ti", "Ti", "Ti", "Ti", "Ti", "Ti", "Al", "Al", "Al", "Al", "Al", "Al", "Al", "Ti", "Ti", "Ti", "Ti", "Ti", "Ti", "Ti", "Al", "Al", "Al", "Al", "Al", "Al", "Al", "Ti", "Ti", "Ti", "Ti", "Ti", "Ti", "Ti", "Al", "Al", "Al", "Al", "Al", "Al", "Al"], "positions_angstrom": [[-7.903, -6.287, 5.642], [-1.745, -0.674, 5.642], [-8.99, -3.481, 5.642], [-10.077, -0.674, 5.642], [-6.874, -4.276, 5.605], [-5.787, -7.082, 5.605], [-7.961, -1.469, 5.605], [-9.048, 1.337, 5.605], [-6.899, 0.556, 5.5], [-5.812, -2.251, 5.5], [-13.057, -5.057, 5.5], [-4.725, -5.057, 5.5], [-12.026, -6.271, 6.03], [-5.867, -0.658, 6.03], [-13.113, -3.465, 6.03], [-4.78, -3.465, 6.03], [-4.857, 1.346, 6.47], [-3.77, -1.46, 6.47], [-11.016, -4.266, 6.47], [-2.683, -4.266, 6.47], [-8.827, -5.031, 6.341], [-2.668, 0.582, 6.341], [-9.914, -2.225, 6.341], [-1.581, -2.225, 6.341], [-7.509, -4.522, 7.714], [-6.422, -7.328, 7.714], [-8.596, -1.716, 7.714], [-9.683, 1.091, 7.714], [-7.469, 0.335, 7.805], [-6.382, -2.472, 7.805], [-13.627, -5.278, 7.805], [-5.295, -5.278, 7.805], [-11.429, -6.041, 7.842], [-5.271, -0.428, 7.842], [-12.516, -3.234, 7.842], [-4.184, -3.234, 7.842], [-5.455, 1.115, 8.647], [-4.368, -1.692, 8.647], [-11.613, -4.498, 8.647], [-3.281, -4.498, 8.647], [-9.373, -5.244, 8.709], [-3.214, 0.369, 8.709], [-10.46, -2.438, 8.709], [-2.128, -2.438, 8.709], [-7.143, -5.994, 8.776], [-0.985, -0.382, 8.776], [-8.23, -3.188, 8.776], [-9.317, -0.382, 8.776], [-8.067, 0.102, 10.037], [-6.994, -2.699, 10.037], [-14.232, -5.508, 10.047], [-5.897, -5.518, 10.029], [-11.977, -6.252, 10.125], [-5.834, -0.639, 10.141], [-13.074, -3.451, 10.13], [-4.743, -3.448, 10.108], [-9.751, -7.01, 10.195], [-3.603, -1.394, 10.196], [-10.835, -4.206, 10.194], [-11.928, -1.396, 10.178], [-9.952, -5.476, 11.0], [-3.788, 0.131, 10.997], [-11.035, -2.672, 10.982], [-2.717, -2.658, 10.975], [-7.735, -6.238, 11.05], [-1.572, -0.617, 11.07], [-8.821, -3.418, 11.058], [-9.909, -0.616, 11.032], [-8.766, 1.448, 11.076], [-7.685, -1.349, 11.088], [-5.52, -6.967, 11.094], [-6.6, -4.174, 11.049], [-7.509, 1.929, 12.39], [-6.449, -0.859, 12.413], [-4.263, -6.446, 12.39], [-5.363, -3.684, 12.343], [-5.26, 1.156, 12.43], [-4.248, -1.643, 12.444], [-11.456, -4.426, 12.455], [-3.128, -4.436, 12.373], [-9.27, -5.229, 12.648], [-3.079, 0.346, 12.647], [-10.342, -2.413, 12.611], [-2.047, -2.426, 12.598], [-8.319, -6.521, 13.342], [-2.171, -0.94, 13.457], [-9.414, -3.68, 13.496], [-10.569, -0.868, 13.326], [-7.242, -4.443, 13.179], [-6.12, -7.246, 13.293], [-8.346, -1.589, 13.29], [-9.388, 1.169, 13.209], [-7.189, 0.516, 13.44], [-6.194, -2.431, 13.282], [-13.406, -5.141, 13.209], [-5.078, -5.121, 13.321], [-13.072, -5.74, 15.342], [-17.833, -5.54, 15.084], [-12.974, -3.138, 14.821], [-17.67, -2.871, 15.447], [-13.206, -8.426, 15.53], [-12.541, -0.03, 14.874], [-8.044, -2.948, 15.465], [-15.517, -6.885, 15.548], [-20.142, -7.092, 15.279], [-15.353, -4.222, 15.78], [-10.774, -7.149, 15.245], [-10.399, -1.553, 15.41], [-15.148, -1.526, 15.386], [-10.605, -4.303, 15.332], [-16.149, -5.62, 17.811], [-11.445, -8.488, 17.649], [-16.044, -2.765, 17.805], [-11.35, -5.687, 17.644], [-16.211, -8.465, 17.664], [-15.902, -0.02, 17.737], [-11.267, -2.869, 17.62], [-13.812, -7.019, 17.757], [-18.523, -7.069, 17.545], [-13.666, -4.22, 17.702], [-18.46, -4.276, 17.665], [-8.847, -1.464, 17.737], [-13.548, -1.432, 17.539], [-8.97, -4.237, 17.73], [-14.516, -5.606, 20.016], [-19.278, -5.606, 20.016], [-14.413, -2.8, 20.016], [-9.755, -5.606, 20.016], [-14.619, -8.412, 20.016], [-14.31, 0.007, 20.016], [-9.652, -2.8, 20.016], [-12.187, -7.009, 20.016], [-16.949, -7.009, 20.016], [-12.084, -4.203, 20.016], [-16.845, -4.203, 20.016], [-7.219, -1.396, 20.016], [-11.981, -1.396, 20.016], [-16.742, -1.396, 20.016], [-12.975, -5.606, 22.324], [-17.737, -5.606, 22.324], [-12.872, -2.8, 22.324], [-17.633, -2.8, 22.324], [-13.079, -8.412, 22.324], [-12.769, 0.007, 22.324], [-8.111, -2.8, 22.324], [-15.408, -7.009, 22.324], [-20.169, -7.009, 22.324], [-15.304, -4.203, 22.324], [-10.646, -7.009, 22.324], [-10.44, -1.396, 22.324], [-15.201, -1.396, 22.324], [-10.543, -4.203, 22.324]]}, "notes_on_the_results": {"warnings": ["By PET-MAD's energies of known phases, these two would react, by 0.33 eV an atom. This is their contact before any new phase has grown."]}, "run_times": ["search of a film's placings with PET-MAD (152 atoms): 87 s on 16 vCPUs (AMD EPYC).", "r²SCAN+rVV10 relaxation of a slab, 5 runs (56 to 152 atoms): 86 to 555 s each on 16 vCPUs (Intel Xeon)."]}